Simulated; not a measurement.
{"title": "On bare α-Al₂O₃(0001), one Al atom takes 1 dmae", "sort": "removal by an acid", "process": "A model of a step in thermal atomic layer etching. Materials and reagents are varied systematically, so this pair needn't be a known or workable etch.", "surface": "bare α-Al₂O₃(0001). The reacting atom is one of the top Al atoms, chosen for its low coordination. It starts with 3 O as neighbours.", "notation": "Each energy is that of its equation's right side less the left, so it's negative where energy is released. What isn't in square brackets is a gas. dmae is 2-dimethylaminoethoxide.", "series": [{"series": "On oxides, a metal atom takes 1 dmae", "what_changes": "the surface", "here": "bare α-Al₂O₃(0001)"}, {"series": "On bare α-Al₂O₃(0001), one Al atom takes 1 of an anionic ligand", "what_changes": "the ligand", "here": "dmae"}, {"series": "On bare α-Al₂O₃(0001), one Al atom takes one dmae after another", "what_changes": "their number", "here": 1}], "method": {"slab": "The slab was cut from the bulk crystal, with 4 Al–O₃–Al layers, of which the lowest is held. Its back is bare and relaxed. For this record DFT relaxed all but the 35 held atoms of the slab's 140 (Al₅₆O₈₄), in a periodic cell of 12.58 by 12.58 Å at 120° (1.37 nm²) that is 27.5 Å high.", "dft": "Plane-wave PAW DFT in our DFT code, with a cutoff of 570 eV (around which the plane waves fade out), the Γ point alone, Gaussian smearing of 0.02 eV and a dipole correction. Each gas is one molecule in a box, at the same cutoff. Structures were converged on r²SCAN+rVV10's own forces, to 0.03 eV/Å unless a doubt says otherwise, by our optimiser, in which a learned potential only chooses the next point. Each energy is then a single point with a search for lower electronic states, magnetic ones included. The values in HSE06-D3(BJ), rev-vdW-DF2, RPBE and ωB97M-V are such single points on r²SCAN+rVV10's structures, and not those methods' own minima or saddles. RPBE has no dispersion term, so can put a state that dispersion binds, as it does a large adsorbed molecule, far too high.", "search": "Each changed surface was searched with the potential PET-MAD-S 1.6, learned from r²SCAN without spin, with D3(BJ) added, in 528 relaxations from random starts, short hot dynamics, ligands placed anew, hops of anions and hops of protons. Only forms in which every ligand is whole and bonded to the reacting atom, and no other metal atom has moved by over 1.6 Å, were counted. Those counts include a deeper search, from new starts and with more moves of anions, for the surface with 1 dmae on its Al atom and 1 H on its O atoms. Molecules' shapes and spins were searched with the learned potential OrbMol-v2. DFT relaxed the lowest one or few of each, and its own lowest is given. A lower form may exist."}, "known_errors": ["This sort missed our check against whether acetylacetone etches oxide powders continuously, a little or not at all, which tests only an order. Over 9 cases, the energy of an atom's whole removal from one flat face in r²SCAN+rVV10 put 7 of 20 like pairs (35%) in the measured order, where the mark was 75% and chance gives 50%. So these energies alone don't tell which oxides an acid etches. No other acid was tested. Split afterwards, 4 of 6 pairs of one valence were right, but only 3 of the other 14. The likely reason is that these energies lack the entropy of the gas that is used up, and so favour a metal that takes more ligands.", "A search with twice the effort and another seed led DFT to a form of one of the changed surfaces over 0.1 eV lower in 11 of 46 repeated cases (by up to 1.33 eV). Those repeats were made without any deeper search. On halides, slabs with 1.5 to 2.1 times the atoms changed 12 cases' energies by 0.076 eV on average (2.1% of their mean size), and by at most 0.22. VASP, on the same structures and where it found the same total moments, changed 26 cases' energies by 0.035 eV on average (1.3% of their mean size), and by at most 0.18. A finer k-mesh changed 24 cases' energies by 0.007 eV on average (0.2% of their mean size), and by at most 0.08.", "With two or more ligands on the atom, one search alone can miss a far lower form. ", "Molecules and crystals passed our check of the changes between like cases, against measured or tabulated enthalpies, which include the vibrations that these energies lack. r²SCAN+rVV10's mean errors, with their shares of the enthalpies' mean size, were 0.17 eV (5%) for 19 sublimations of halides, 0.10 eV (9%) for 13 gaseous dimers and adducts, 0.31 eV (33%) for 9 gas reactions that each exchange two to four F for Cl (half of it from InF₃ alone) and 0.33 eV (35%) for 4 reactions that form gaseous acetylacetonates. In the first two groups its values mostly lie above the enthalpies. On r²SCAN+rVV10's structures the four shares were 4, 8, 50 and 52% in HSE06-D3(BJ); 11, 10, 39 and 46% in rev-vdW-DF2; 43, 42, 41 and 53% in RPBE; 4, 5, 35 and 24% in ωB97M-V.", "Energies are electronic ones, extrapolated to no smearing, with no zero-point, thermal or entropy terms and no spin–orbit coupling. They hold for this slab and coverage, and the slab's size wasn't varied for this case.", "These are differences between minima. No barrier was calculated, nor any decomposition of the ligands, and each gas is the one written molecule, though some would condense or form larger ones."], "values": [{"quantity": "energy to take up the last ligand from its acid", "definition": "[the starting surface] + Hdmae → [the surface with 1 dmae on its Al atom and 1 H on its O atoms]", "eV": {"r²SCAN+rVV10": -3.55, "HSE06-D3(BJ)": -3.57, "rev-vdW-DF2": -3.24, "RPBE": -2.07, "ωB97M-V": -3.57}, "agreement": "The 4 methods with dispersion agree on the sign, and span 0.33 eV, or 9% of r²SCAN+rVV10's value. RPBE, without dispersion, has the same sign as r²SCAN+rVV10."}], "states": {"about": "All of these are r²SCAN+rVV10's, unless a key names another method. An atom's number is its place in the cell, and a bonded neighbour is any atom within about 1.3 times the sum of the covalent radii. A slab's gap and edges are those of the whole thin slab at its k-points, surface states and underside included, so they aren't the material's own. The dipole is the whole cell's, and is positive where its positive end is on top. Numbers differ from state to state. Positions are those of the reacting atom, its ligands and their bonded neighbours, or of the atoms around a vacancy, with the vacuum along +z.", "each": [{"state": "the starting surface", "formula": "Al₅₆O₈₄", "bonded_neighbours_Å": {"Al139": "O130 1.69, O126 1.69, O118 1.69"}, "bonds_that_tie_it_to_the_surface_Å": {"Al139": [1.69, 1.69, 1.69]}, "bader_charges_e": {"Al139": 2.55}, "gap_eV": {"r²SCAN+rVV10": 5.37, "HSE06-D3(BJ)": 6.18}, "band_edges_from_the_vacuum_eV": {"r²SCAN+rVV10": {"highest_filled": -6.65, "lowest_empty": -1.28}, "HSE06-D3(BJ)": {"highest_filled": -7.37, "lowest_empty": -1.19}}, "dipole_e_Å": 0.01, "positions_Å": "O118 10.56 3.56 12.62; O126 8.71 5.81 12.62; O130 7.69 3.08 12.62; Al139 8.98 4.15 12.76"}, {"state": "the surface with 1 dmae on its Al atom and 1 H on its O atoms", "formula": "Al₅₆C₄H₁₁NO₈₅", "other_starts_relaxed_by_dft_lie_higher_by_eV": [0.03, 0.03, 0.07], "bonded_neighbours_Å": {"Al139": "O118 1.72, O130 1.73, O141 1.74, O126 1.88", "H157": "O126 0.97"}, "bonds_that_tie_it_to_the_surface_Å": {"Al139": [1.72, 1.73, 1.88]}, "ligands'_bonds_to_metal_atoms_Å": ["dmae: O141–Al139 1.74, N144–Al134 1.99"], "rise_from_its_starting_place_Å": 0.57, "bader_charges_e": {"Al139": 2.58, "O141": -1.38, "N144": -1.2, "sum over the ligands": -0.85}, "gap_eV": {"r²SCAN+rVV10": 4.91, "HSE06-D3(BJ)": 5.8}, "band_edges_from_the_vacuum_eV": {"r²SCAN+rVV10": {"highest_filled": -5.97, "lowest_empty": -1.06}, "HSE06-D3(BJ)": {"highest_filled": -6.77, "lowest_empty": -0.98}}, "dipole_e_Å": 0.13, "positions_Å": "O118 10.51 3.57 12.50; O126 8.70 5.72 12.76; O130 7.72 3.11 12.64; Al134 13.40 2.63 13.14; Al139 9.06 3.97 13.33; O141 9.53 4.03 15.01; C142 10.90 4.09 15.31; C143 11.52 2.68 15.38; N144 13.00 2.58 15.09; C145 13.78 3.60 15.82; C146 13.46 1.23 15.51; H147 11.45 4.67 14.56; H148 11.02 4.60 16.27; H149 11.37 2.26 16.38; H150 11.02 2.05 14.65; H151 13.50 4.59 15.47; H152 14.84 3.45 15.63; H153 13.59 3.52 16.90; H154 14.50 1.09 15.23; H155 12.86 0.48 14.98; H156 13.34 1.11 16.59; H157 8.88 6.37 13.46"}, {"state": "Hdmae", "formula": "C₄H₁₁NO", "bonded_neighbours_Å": {"H1": "O2 0.97"}, "bader_charges_e": {"H1": 0.57, "O2": -1.14, "N5": -1.05}}]}, "run_times": ["r²SCAN+rVV10 relaxation in our DFT code, with the learned potential PET-MAD choosing the steps, 5 runs (140 to 157 atoms): 36 to 151 s each on 16 vCPUs (AMD EPYC, Intel Xeon).", "r²SCAN+rVV10 single point in our DFT code, with a search for lower electronic states, 5 runs (140 to 157 atoms): 47 to 221 s each on 16 vCPUs (AMD EPYC, Intel Xeon).", "search for low forms with the learned potential PET-MAD and D3(BJ), 4 runs (142 to 157 atoms): 1,704 to 5,005 s each on 16 vCPUs (AMD EPYC, Intel Xeon).", "search for low forms with the learned potential PET-MAD and D3(BJ) (140 atoms): 2,277 s on 32 vCPUs (Intel Xeon).", "rev-vdW-DF2 single point in our DFT code, with a search for lower electronic states, 2 runs (140 to 157 atoms): 32 to 47 s each on 16 vCPUs (AMD EPYC).", "RPBE single point in our DFT code, with a search for lower electronic states, 2 runs (140 to 157 atoms): 20 to 47 s each on 16 vCPUs (AMD EPYC).", "HSE06-D3(BJ) single point in our DFT code, with a search for lower electronic states (140 atoms): 16 s on one H200.", "ωB97M-V single point in our DFT code, with a search for lower electronic states (140 atoms): 20 s on one H200.", "HSE06-D3(BJ) single point in our DFT code, with a search for lower electronic states (157 atoms): 626 s on 16 vCPUs (Intel Xeon).", "ωB97M-V single point in our DFT code, with a search for lower electronic states (157 atoms): 2,148 s on 16 vCPUs (Intel Xeon).", "search for a molecule's low forms with the learned potential OrbMol-v2 (17 atoms): 43 s on 8 vCPUs (AMD EPYC).", "r²SCAN+rVV10 relaxation of a molecule in our DFT code, with the learned potential OrbMol-v2 choosing the steps (17 atoms): 22 s on 16 vCPUs (AMD EPYC).", "r²SCAN+rVV10 single point of a molecule in our DFT code, with a search for lower electronic states (17 atoms): 51 s on 8 vCPUs (AMD EPYC).", "rev-vdW-DF2 single point of a molecule in our DFT code, with a search for lower electronic states (17 atoms): 31 s on 8 vCPUs (AMD EPYC).", "RPBE single point of a molecule in our DFT code, with a search for lower electronic states (17 atoms): 18 s on 8 vCPUs (AMD EPYC).", "HSE06-D3(BJ) single point of a molecule in our DFT code, with a search for lower electronic states (17 atoms): 17 s on one H200.", "ωB97M-V single point of a molecule in our DFT code, with a search for lower electronic states (17 atoms): 19 s on one H200."]}